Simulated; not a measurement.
{"formula": "SrNi2Ir", "space_group": "R-3m", "property": "magnetocrystalline anisotropy and orbital moments", "method": {"name": "r²SCAN with spin–orbit coupling, in the projected form, by second variation, summed by tetrahedra", "program": "dft", "known_error": "On 20 ferromagnetic metals in our tests, given their measured structures and orders, it had the measured easy direction for 16 and the anisotropy constant within a factor of two for 10, but another order can reverse its sign. r²SCAN has no unique form for spins that can tilt. On 60 random magnets with small cells, in the DFT code but with smearing, older PAW data and coarser k-meshes, the spin–orbit part in its multicollinear form, which we trust less, differed from the projected form's by a median of 21%, and had the other sign for 6. In the projected form, second variation came within 10% of self-consistent runs for 56 of the 58 of those that had both."}, "notes": ["With so heavy an element, second variation can be a third off a self-consistent result.", "The anisotropy is for 0 K, and includes the dipolar energy. We haven't tested the orbital moments against measurements.", "The remaining notes are on the crystal's structure and ground state.", "The magnetic orders were compared without spin–orbit coupling, which is strong on Ir, and can change which is lowest."], "caution": "The crystal's structure or ground state is in some doubt; see the notes after the results.", "values": {"anisotropy_constant_MJ_per_m3": -8.34, "anisotropy_energy_meV_per_magnetic_atom": -1.3, "easy_plane_at_right_angles_to": "c", "direction_is_clear_of_the_k_point_error": true, "spin_magnetisation_T": 0.13, "orbital_moments_μB": {"spins along c": {"Ni": 0.013, "Ir": 0.032}, "spins along a": {"Ni": 0.008, "Ir": 0.187}}}, "structure": {"cell": {"a": 4.166, "c": 15.464}, "sites": [["Sr", "3a", 0, 0, 0], ["Ni", "6c", 0, 0, 0.184], ["Ir", "3b", 0, 0, 0.5]], "relaxed_in": "r²SCAN", "starting_structure": "a calculated one from the Alexandria database"}, "ground_state": {"method": "r²SCAN", "program": "dft", "energy_above_hull_meV_per_atom": 23, "magnetic_order": "ferromagnetic", "kind_of_order_is_decided_in_this_method": false}, "notes_on_the_results": {"notes": ["Spin–orbit coupling is added to the collinear state by second variation. In r²SCAN the spin moments within atomic spheres are Ni 0.33, Ir 0.34 μB. The magnetic atoms are taken to be those of Ni and Ir.", "The spins lie in the plane at right angles to c. Along c they cost 1.34 meV per magnetic atom more, so K = −8.34 MJ/m³, to within about 0.64 from the k-points and how they are summed.", "In meV per magnetic atom, the energy along a less that along c is made of −1.14 from spin–orbit coupling in second variation with smearing, −0.21 from removing the smearing and +0.00 from the dipolar fields between the atoms (without a sample's shape). Half the change in each element's spin–orbit energy is Sr +0.00, Ni −0.49, Ir −0.32. That splits what two elements cause together equally between them, and would add up to the first part if second order were exact.", "Orbital moments are means over a site's atoms, projected on orthogonalised (Löwdin) atomic orbitals, in second variation, and positive where parallel to the atom's spin.", "The anisotropy field 2|K|/M would be 159.1 T, but no field, magnetic hardness or energy product is given as a value where μ₀M is under 0.2 T.", "The dipolar part is summed over the spin density of the run without spin–orbit coupling. It leaves out each atom's field on itself, taking an atom to be all the points that lie nearest to it.", "In its projected form, r²SCAN sees the spin density only along the direction that is being tested, so a tilt of the spins away from that direction has no exchange field.", "The finest k-mesh has 18,225 points. The directions' energies are summed on it by tetrahedra, which have no smearing but converge more slowly with the k-mesh. The density, the spin and orbital moments and the elements' shares have a Gaussian smearing of 0.1 eV. The PAW data and the cutoff, of 627 eV, are the defaults of the DFT code.", "The remaining notes are on the crystal's structure and ground state.", "The magnetic order is undecided, since the lowest states are too close to rank with confidence. DFT often gives a metal weak moments that the real one lacks, so this one's may not be real."]}, "run_times": {"this_property": ["r²SCAN single point (4 atoms, 675 k-points, spin-polarised): 17 s on 4 vCPUs (Intel Xeon).", "NumPy and SciPy, dipolar sum over the spin density: 2 s on 4 vCPUs (Intel Xeon).", "r²SCAN single point with force-theorem magnetic anisotropy, continued from the converged state, 2 runs (4 atoms, 675 k-points, spin-polarised): 2.0 min (5,400-point k-mesh for the non-self-consistent bands) and 4.0 min (18,225-point k-mesh for the non-self-consistent bands) on 4 vCPUs (Intel Xeon).", "Together these used 25 vCPU-minutes."]}}